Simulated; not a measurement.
{"formula": "Nd3Ni13B2", "space_group": "P6/mmm", "property": "relaxed structure and ground state", "method": {"name": "BLYP", "program": "our DFT code", "in_general": "The crystal is relaxed with density functional theory in our DFT code, a plane-wave PAW code, using BLYP, a GGA functional, with spin. DFT starts from a learned potential's guess (PET-MAD or PET-OMat) where that lies near the starting structure, and from the starting structure too where the guess goes far. A few collinear magnetic orders are tried wherever a moment survives, and the relaxation keeps the starting symmetry unless such an order lowers it. All this is at 0 K, for perfectly ordered crystals, without zero-point energy, spin–orbit coupling, a Hubbard U or long-range dispersion forces.", "caveats": ["Holding 4f in the core can leave false steps in formation energy against La and Lu, which keep it in the valence. We haven't measured them in BLYP. A frozen 4f shell overstates the lanthanides' contraction. In our r²SCAN tests against measured cells, insulators' volumes were typically 2% too large with Pr or Nd and 1 to 2% too small with Dy to Tm, against 0.5% too large with Y, La or Lu.", "Our PAW files hold the 4f electrons of Nd in the core, as those of a trivalent ion, so its 4f moments and levels are left out unless a method treats that shell by name."]}, "notes": ["Nd is calculated as trivalent, with its 4f electrons held in the core, so their moment and levels are left out. Its PAW file is pslibrary's, regenerated by Quantum ESPRESSO 7.5's atomic code with an added f projector that was set by agreement with VASP.", "Holding 4f in the core can leave false steps in formation energy against La and Lu, which keep it in the valence. We haven't measured them in BLYP. A frozen 4f shell overstates the lanthanides' contraction. In our r²SCAN tests against measured cells, insulators' volumes were typically 2% too large with Pr or Nd and 1 to 2% too small with Dy to Tm, against 0.5% too large with Y, La or Lu."], "values": {"volume_Å3_per_atom": 14.04, "density_g_per_cm3": 8.0, "formation_energy_eV_per_atom": -0.385, "band_gap_eV": 0.0, "magnetic_order_without_4f_moments": "antiferromagnetic", "net_spin_moment_without_4f_moments_μB_per_formula_unit": 0.0, "largest_atomic_spin_moment_without_4f_moments_μB": 0.28}, "structure": {"cell": {"a": 5.126, "c": 11.103}, "sites": [["Nd", "1a", 0, 0, 0], ["Nd", "2e", 0, 0, 0.3291], ["Ni", "3g", 0.5, 0, 0.5], ["Ni", "4h", "1/3", "2/3", 0.3187], ["Ni", "6i", 0.5, 0, 0.1308], ["B", "2c", "1/3", "2/3", 0]], "relaxed_in": "BLYP", "starting_structure": "a measured one from the Crystallography Open Database", "before_relaxation": {"space_group": "P6/mmm", "cell": {"a": 5.005, "c": 10.904}, "sites": [["Nd", "1a", 0, 0, 0], ["Nd", "2e", 0, 0, 0.328], ["Ni", "3g", 0.5, 0, 0.5], ["Ni", "4h", "1/3", "2/3", 0.323], ["Ni", "6i", 0.5, 0, 0.134], ["B", "2c", "1/3", "2/3", 0]]}}, "measured": ["Measured at an unlisted temperature: a = 5.005 Å and c = 10.904 Å (Dopovidi Akademii Nauk Ukrains'koi RSR, Seriya A: Fiziko-Matematichni Ta Tekhnichni Nauki 43, 87, 1981; COD 1510785). The relaxed volume is 6.8% larger. In the measured cell, the relaxed fractional coordinates put every atom within 0.05 Å of its measured place."], "notes_on_the_results": {"notes": ["Relaxed Nd₃Ni₁₃B₂: space group P6/mmm, 18 atoms in the primitive cell, 14.04 Å³ per atom, 8.00 g/cm³", "Neighbours: Nd1 has 12 Ni at 2.95 Å, 6 B at 2.96 Å and 2 Nd at 3.65 Å. Nd2 has 18 Ni (6 at 2.96, 6 at 3.19 and 6 at 3.38 Å) and 2 Nd at 3.65 and 3.80 Å. Ni1 has 8 Ni (4 at 2.50 and 4 at 2.56 Å) and 4 Nd at 3.19 Å [icosahedron]. Ni2 has 9 Ni (3 at 2.50, 3 at 2.56 and 3 at 2.96 Å) and 3 Nd at 2.96 Å. Ni3 has 2 B at 2.07 Å (91° apart), 6 Ni at 2.56 Å and 4 Nd (2 at 2.95 and 2 at 3.38 Å) [1 more Ni at 2.90 Å]. B has 6 Ni at 2.07 Å and 3 Nd at 2.96 Å [BNi₆Nd₃ tricapped trigonal prism].", "Formation energy: −0.385 eV per atom, from double hcp Nd (space group P6_3/mmc), ferromagnetic fcc Ni (space group Fm-3m) and α-rhombohedral B (space group R-3m).", "Magnetism: undecided, since the lowest states are too close to rank with confidence. One has a net moment of 1.3 μB per formula unit, and the results here are for another, which is antiferromagnetic, with no net moment. Spins are parallel out to 6.78 Å, and opposed in all of the Ni2–Ni2 pairs at 7.08 Å and in none at 7.16 Å. The spins form (001) layers 2.0 to 7.1 Å apart, three up and three down. The moments within atomic spheres, whose radii are about 0.4 of each atom's shortest bond and so grow with it, are Ni1 ±0.28, Ni2 ±0.17, Ni3 ±0.03 μB. DFT often gives a metal weak moments that the real one lacks, so these may not be real. Nd's 4f moment is left out, since its 4f electrons are held in the core.", "This is the lowest state found from six collinear starts. On the structure relaxed from parallel spins, rougher runs with fewer k-points give the states these energies in meV per magnetic atom, by the share of Ni2–Ni2 pairs that are opposed: this order (all at 7.08 Å), −0.1; parallel (0.3 μB on only 3/7 of the Ni), 0; no moments, +3.1. With the full k-points, and relaxed only where that promised a gain, this state lies 0.3 meV per magnetic atom below parallel spins. Relaxing this order promised next to no gain, so its structure is the one to which the parallel start relaxed. The atoms that count as magnetic here are 54% of the Ni.", "Band gap (BLYP): none, so it is a metal. The density of states at the Fermi level, averaged over about 0.1 eV, is 0.74 per eV per atom."]}, "run_times": {"this_calculation": ["The learned potential PET-OMat, first guess at the structure, which DFT may not use (18 atoms): 7 s on 4 vCPUs (AMD EPYC).", "Our DFT code, BLYP single point, 4 runs (18 atoms): from 9 s (196 k-points, light settings) to 35 s (192 k-points, spin-polarised, light settings) on 4 vCPUs (AMD EPYC), summing to 91 s.", "Our DFT code, BLYP single point, 7 runs (spin-polarised): from 17 s (36 atoms, 98 k-points, light settings) to 2.2 min (36 atoms, 96 k-points, light settings) on 16 vCPUs, summing to 6.4 min.", "Our DFT code, BLYP relaxation, 2 runs (18 atoms, spin-polarised): 72 s (256 k-points, 7 steps) and 94 s (500 k-points, 4 steps) on 16 vCPUs.", "Our DFT code, BLYP single point with band energies (36 atoms, 300 k-points, bands at 66 k-points, spin-polarised): 2.9 min on 16 vCPUs (Intel Xeon).", "Together these used 3.3 vCPU-hours."]}}